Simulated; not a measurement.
{"formula": "K2TlF3", "space_group": "C2/m", "property": "electric field gradients and quadrupole couplings", "method": {"name": "r²SCAN", "program": "dft", "known_error": "In our tests on 74 crystals, 83 quadrupole couplings of various elements lay typically 10% from the measured ones, and within 25% four times in five, though small ones can be far off."}, "notes": ["The gradients are for atoms at rest. Vzz is the tensor's principal value of largest size. A coupling is the size of eQVzz/h, for the isotope's tabulated quadrupole moment Q (Stone, IAEA, INDC(NDS)-0833, 2021). A site's number counts its element's sites in the structure's order.", "Spin–orbit coupling is left out, which can move the gradients at and beside Tl. In our tests it moved some heavy elements' by next to nothing, and Bi's in Bi₂Se₃ by over half.", "We haven't compared a gradient at Tl with measurement, so the known error doesn't cover it.", "The remaining notes are on the crystal's structure and ground state.", "Without spin–orbit coupling, the gap in r²SCAN of a halide of Tl or Pb is typically about 10% too narrow.", "With spin–orbit coupling a gap in r²SCAN is usually too narrow, so it needn't be nearer the real one than the gap without."], "values": {"sites": {"K1": {"Vzz_1e21_V_per_m2": 0.78, "asymmetry": 0.4, "Vzz_axis": "at 81° to its shortest bond (to F)", "isotope": "39K", "quadrupole_coupling_size_MHz": 1.13, "highest_NQR_line_MHz": 0.581}, "K2": {"Vzz_1e21_V_per_m2": -0.53, "asymmetry": 0.08, "Vzz_axis": "at 51° to its shortest bond (to F)", "isotope": "39K", "quadrupole_coupling_size_MHz": 0.768, "highest_NQR_line_MHz": 0.384}, "K3": {"Vzz_1e21_V_per_m2": 0.39, "asymmetry": 0.73, "Vzz_axis": "at 85° to its shortest bond (to F)", "isotope": "39K", "quadrupole_coupling_size_MHz": 0.571, "highest_NQR_line_MHz": 0.31}, "Tl": {"Vzz_1e21_V_per_m2": -0.38, "asymmetry": 0.4}, "F1": {"Vzz_1e21_V_per_m2": -0.76, "asymmetry": 0.08}, "F2": {"Vzz_1e21_V_per_m2": -0.72, "asymmetry": 0.06}}}, "structure": {"cell": {"a": 6.606, "b": 11.439, "c": 6.64, "beta": 109.39}, "sites": [["K", "2a", 0, 0, 0], ["K", "2d", 0, 0.5, 0.5], ["K", "4g", 0, 0.332, 0], ["Tl", "4h", 0, 0.1664, 0.5], ["F", "4i", 0.2617, 0, 0.7594], ["F", "8j", 0.2493, 0.3377, 0.7605]], "relaxed_in": "r²SCAN", "starting_structure": "a calculated one from the Alexandria database"}, "ground_state": {"method": "r²SCAN", "program": "dft", "energy_above_hull_meV_per_atom": 19, "magnetic_order": "none"}, "run_times": {"this_property": ["r²SCAN single point with electric field gradients (12 atoms, 192 k-points): 27 s on 4 vCPUs (Intel Xeon)."]}}